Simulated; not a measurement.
{"formula": "Au2SnTe3", "space_group": "C2/m", "property": "Mössbauer parameters", "of": {"nucleus": "197Au"}, "method": {"name": "r²SCAN+rVV10", "program": "dft", "known_error": "Those of linear gold(I) were 11 to 38% too small, and those of square-planar gold(III) up to 1.9 mm/s off, most of all where the measured one is near zero."}, "notes": ["Spin–orbit coupling is left out, which can move the gradients at and beside Au, Sn and Te. In our tests it moved some heavy elements' by next to nothing, and Bi's in Bi₂Se₃ by over half."], "caution": "The crystal's structure or ground state is in some doubt; see the notes after the results.", "structure": {"cell": {"a": 23.105, "b": 4.259, "c": 7.29, "beta": 95.72}, "sites": [["Au", "4i", 0.0393, 0, 0.1595], ["Au", "4i", 0.3144, 0, 0.6652], ["Sn", "4i", 0.3451, 0, 0.0271], ["Te", "4i", 0.084, 0, 0.8099], ["Te", "4i", 0.2625, 0, 0.2988], ["Te", "4i", 0.428, 0, 0.6266]], "relaxed_in": "r²SCAN+rVV10", "starting_structure": "a calculated one from the Alexandria database"}, "values": {"sites": {"Au1": {"isomer_shift_mm_per_s": null, "quadrupole_splitting_mm_per_s": 1.16, "Vzz_1e21_V_per_m2": 10.1, "asymmetry": 0.74, "Vzz_axis": "towards a neighbouring Te"}, "Au2": {"isomer_shift_mm_per_s": null, "quadrupole_splitting_mm_per_s": -1.47, "Vzz_1e21_V_per_m2": -13.4, "asymmetry": 0.46, "Vzz_axis": "along a (towards a neighbouring Te)"}}}, "ground_state": {"method": "r²SCAN+rVV10", "program": "dft", "energy_above_hull_meV_per_atom": 120, "magnetic_order": "none"}, "notes_on_the_results": {"notes": ["The parameters are for atoms at rest. Velocities are for the γ ray of 77.3 keV. The splitting has the sign of eQVzz, for the ground level's tabulated quadrupole moment Q of +547 mb (Stone, IAEA, INDC(NDS)-0833, 2021). A site's number counts its element's sites in the structure's order.", "At Au1 the isomer shift comes out as +0.56 mm/s.", "At Au2 the isomer shift comes out as +1.29 mm/s.", "By Löwdin's projections in the DFT code, Au1's d orbitals hold 9.72 electrons, and dxy + dx²−y² − (dxz + dyz)/2 − dz² is −0.04, with z along the axis of Vzz; Au2's d orbitals hold 9.63 electrons, and dxy + dx²−y² − (dxz + dyz)/2 − dz² is +0.02, with z along the axis of Vzz. These counts move charge from anions to cations, so they compare only between sites with like neighbours, and to about 0.03 electron. A positive imbalance makes Vzz more positive, but uneven p orbitals, which aren't counted, often outweigh it.", "The isomer shift is against a source in Pt, from the density at the nucleus by a straight line that is fitted to the measured shifts of 12 sites. It misses those by nearly a fifth of their range, so the shift isn't given as a value.", "The remaining notes are on the crystal's structure and ground state.", "Another structure of this formula, one built by analogy in space group Cc, lies 12 meV per atom below the crystal."]}, "run_times": {"this_property": ["r²SCAN+rVV10 single point with electric field gradients (12 atoms, 560 k-points): 33 s on 16 vCPUs (Intel Xeon).", "r²SCAN+rVV10 single point with electric field gradients on a coarser k-mesh as a check (12 atoms, 288 k-points): 1.9 min on 4 vCPUs (Intel Xeon).", "r²SCAN+rVV10 single point (12 atoms, 288 k-points): 72 s on 16 vCPUs (Intel Xeon).", "Together these used 36 vCPU-minutes."]}}